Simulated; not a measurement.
{"formula": "Tl2BaCeF8", "space_group": "Pmmm", "property": "relaxed structure and formation energy", "method": {"name": "r²SCAN", "program": "our DFT code", "known_error": "On oxides and halides in our tests, it missed measured formation enthalpies by 0.07 eV per atom and volumes by 1% on average. Its competing phases and elements may have used any of our builds. Put on one zero, their energies agreed within 0.13 meV per atom in nine of ten, but about one magnetic run in fifty ended in another state."}, "notes": ["A learned potential took the relaxation's first steps, and DFT finished it. No distortion of lower symmetry was looked for, except any that an order of spins or orbitals brings, so the crystal may be unstable against one.", "The values with spin–orbit coupling rest on a further run, with no atom moved. All the others leave it out. In our tests on six compounds, our DFT code and VASP differed by 0.01 eV per atom on average in the coupling's effect on the formation energy.", "The hull is built from a list of measured and predicted phases of these elements, in the same method. Most of those were relaxed by a learned potential and then loosely by DFT, which in a few left the potential's cell as it was.", "Without spin–orbit coupling, which lowers free atoms of Tl, Pb, Bi and Po, the cohesive energy is too high.", "A label such as F1 counts that element's sites, in the structure's order.", "Our list of phases has no other structure of this formula, so none was compared.", "Without spin–orbit coupling, the gap in r²SCAN of a halide of Tl or Pb is typically about 10% too narrow."], "structure": {"cell": {"a": 4.08, "b": 6.609, "c": 8.391}, "sites": [["Tl", "2q", 0, 0, 0.2472], ["Ba", "1f", 0.5, 0.5, 0], ["Ce", "1h", 0.5, 0.5, 0.5], ["F", "2m", 0, 0.2543, 0], ["F", "2n", 0, 0.3155, 0.5], ["F", "4v", 0.5, 0.2998, 0.2886]], "relaxed_in": "r²SCAN", "before_relaxation": {"source": "a calculated one from the Alexandria database", "space_group": "Pmmm", "cell": {"a": 4.146, "b": 6.673, "c": 8.519}, "sites": [["Tl", "2q", 0, 0, 0.2471], ["Ba", "1f", 0.5, 0.5, 0], ["Ce", "1h", 0.5, 0.5, 0.5], ["F", "2m", 0, 0.2557, 0], ["F", "2n", 0, 0.316, 0.5], ["F", "4v", 0.5, 0.2999, 0.2906]]}}, "values": {"formation_energy_eV_per_atom": -3.357, "energy_above_hull_meV_per_atom": 25, "cohesive_energy_eV_per_atom": 4.79, "band_gap_eV": 1.11, "gap_is_direct": true, "least_direct_gap_eV": 1.11, "density_g_per_cm3": 6.15, "volume_Å3_per_atom": 18.86, "magnetic_order": "none", "formation_energy_with_spin_orbit_eV_per_atom": -3.327, "band_gap_with_spin_orbit_eV": 1.03, "least_direct_gap_with_spin_orbit_eV": 1.03, "dimensions_of_bonding": 3, "is_polar": false, "nearest_neighbours_Å": {"Ce–F": 2.21, "Ba–F": 2.61, "Tl–F": 2.67}, "neighbours": {"Tl": "8 F (2 at 2.67, 4 at 2.86 and 2 at 2.97 Å) [distorted TlF₈ cube]", "Ba": "8 F (4 at 2.61 and 4 at 2.76 Å) [BaF₈ cube]", "Ce": "8 F (4 at 2.21 and 4 at 2.38 Å) [CeF₈ cube]", "F1": "2 Ba at 2.61 Å and 2 Tl at 2.67 Å", "F2": "2 Ce at 2.38 Å (118° apart) and 2 Tl at 2.97 Å", "F3": "1 Ce at 2.21 Å, 1 Ba at 2.76 Å and 2 Tl at 2.86 Å"}, "lowest_mixture_of_other_formulas": [{"formula": "Tl3CeF7", "space_group": "Cm", "share_of_atoms": 0.611, "formation_energy_eV_per_atom": -2.885, "structure_is_from": "Alexandria"}, {"formula": "Ba3CeF10", "space_group": "Cmcm", "share_of_atoms": 0.389, "formation_energy_eV_per_atom": -4.163, "structure_is_by_analogy": true}], "energy_above_that_mixture_meV_per_atom": 25}, "notes_on_the_results": {"notes": ["Through its 8 F, Tl shares edges with 4 Tl, 4 Ba and 4 Ce. Through its 8 F, Ba shares edges with 8 Tl, 2 Ba and 2 Ce. Through its 8 F, Ce shares edges with 8 Tl, 2 Ba and 2 Ce.", "The formation energy is relative to hcp Tl, bcc Ba, fcc Ce and F₂ molecules.", "No moments survive from a start with parallel spins.", "The band gap is direct, at the zone-boundary point k = (0.5, 0.5, 0.5). Here k is in the reciprocal axes of the conventional cell."]}, "run_times": {"relaxation_and_ground_state": ["The learned potential PET-MAD, first guess at the structure, which DFT may not use (12 atoms): 12 s on 4 vCPUs (Intel Xeon).", "Our DFT code, r²SCAN single point, 2 runs (12 atoms): 8 s (54 k-points, spin-polarised) and 8 s (45 k-points) on 4 vCPUs.", "Our DFT code, r²SCAN relaxation, 2 runs (12 atoms): 5 s (90 k-points, 7 steps) and 7 s (168 k-points, 2 steps) on 16 vCPUs.", "Our DFT code, r²SCAN single point with band energies (12 atoms, 54 k-points, bands at 86 k-points): 9 s on 16 vCPUs (Intel Xeon).", "Our DFT code, r²SCAN single point with band energies, 2 runs (12 atoms, 54 k-points): 13 s (bands at 13 k-points) and 15 s (bands at 22 k-points) on 4 vCPUs (Intel Xeon).", "Our DFT code, r²SCAN+SOC single point with band energies (12 atoms, 45 k-points, bands at 14 k-points): 5 s on 16 vCPUs (AMD EPYC).", "Together these used 11 vCPU-minutes."]}}